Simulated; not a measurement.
{"formula": "TaW6Mo", "space_group": "P4/mmm", "property": "Bader charges", "method": {"name": "r²SCAN, with Bader's analysis of the density", "program": "our DFT code", "known_error": "In our tests on over 100 crystals, our DFT code's and VASP's mean charges of an element differed by 0.01 e in the median, and by about 0.3 e at most, in perchlorates, where our DFT code's match a calculation with all the electrons."}, "notes": ["Sites are numbered by element in the order of the structure's list, and are given only where an element's atoms differ by 0.05 e or more.", "A Bader charge is not an oxidation state: in a salt it's usually smaller, and in an alloy it also counts how the atoms share the space.", "Our own script averages the atoms' charges, and gives any maximum of the density on a bond between two like atoms of a non-metal or metalloid to those atoms.", "Electrons between the atoms, as in an electride, count as an atom's unless the density has a maximum there.", "The values leave out spin–orbit coupling."], "values": {"mean_charges_e": {"Ta": 0.81, "W": -0.16, "Mo": 0.16}, "charges_of_unlike_sites_e": {"W1": -0.09, "W2": -0.14, "W3": -0.19}, "mean_basin_volumes_Å3": {"Ta": 13.8, "W": 16.7, "Mo": 14.8}}, "structure": {"cell": {"a": 4.494, "c": 6.371}, "sites": [["Ta", "1a", 0, 0, 0], ["W", "1b", 0, 0, 0.5], ["W", "1c", 0.5, 0.5, 0], ["W", "4i", 0, 0.5, 0.2528], ["Mo", "1d", 0.5, 0.5, 0.5]], "relaxed_in": "r²SCAN", "starting_structure": "a calculated one from the Open Quantum Materials Database"}, "ground_state": {"method": "r²SCAN", "program": "our DFT code", "energy_above_hull_meV_per_atom": 10, "magnetic_order": "none"}, "run_times": {"this_property": ["Our DFT code, r²SCAN single point with Bader charges (8 atoms, 640 k-points): 54 s on 4 vCPUs (AMD EPYC)."]}}